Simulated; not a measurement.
{"formula": "Li3IBr2", "space_group": "Imm2", "property": "orbital make-up of the electronic states", "method": {"name": "r²SCAN+rVV10, with Löwdin's projections of the states", "program": "our DFT code", "known_error": "In our tests on 61 crystals, our DFT code and VASP agreed within 0.05 eV on a centre and 1 point on a share nine times in ten, but another choice of orbitals often changes a share by 10 to 60% of itself, and typically moves a centre by 0.1 eV, or by 0.3 for an early metal's d and 0.7 for a metal's p."}, "notes": ["Our DFT code projects the states on free atoms' orbitals, made orthogonal by Löwdin's method, and our own script averages over energy, so counts and shares are approximate.", "A shell's centre is the mean energy of the middle 80% of its filled states, over all its element's atoms, and its marks are the means around their 10% and 90% points. Its count includes its share of the bonds, so a formally empty shell has one too.", "Energies are from the valence-band top, and states are counted down to −17 eV. A shell may have gaps between its marks, so its centre is a mean and needn't be a level. Weight in a distant band can pull a mark far out, and the centre too.", "The shares of the highest filled and the lowest empty state are means over any states that are degenerate with them. Those within 0.3 eV can differ, since a flatter band nearby can outweigh that state.", "These states are calculated without spin–orbit coupling, which would split Br 4p and I 5p.", "The remaining notes are on the crystal's structure and ground state.", "The gap of a halide in r²SCAN+rVV10 is typically 25 to 35% too narrow, by our tests.", "With spin–orbit coupling a gap in r²SCAN+rVV10 is usually too narrow, so it needn't be nearer the real one than the gap without."], "caution": "Some of these results are doubtful; see the notes after them.", "values": {"filled_shells": {"I 5p": {"electrons_per_atom": 5.7, "centre_eV": -0.92, "lower_mark_eV": -2.2, "upper_mark_eV": -0.4}, "Br 4p": {"electrons_per_atom": 5.7, "centre_eV": -1.88, "lower_mark_eV": -2.5, "upper_mark_eV": -1.1}}, "shares_within_0.3_eV_of_the_valence_band_top_percent": {"I 5p": 94, "Br 4p": 5, "the rest": 1}, "shares_within_0.3_eV_of_the_conduction_band_bottom_percent": {"Br 4p": 1, "I 5p": 1, "the rest": 98}, "shares_of_the_highest_filled_state_percent": {"I 5p": 93, "Br 4p": 6, "the rest": 1}, "shares_of_the_lowest_empty_state_percent": {"the rest": 100}}, "structure": {"cell": {"a": 4.258, "b": 12.755, "c": 5.926}, "sites": [["Li", "2a", 0, 0, 0], ["Li", "4d", 0, 0.3225, 0.0513], ["I", "2b", 0, 0.5, 0.7869], ["Br", "4d", 0, 0.1697, 0.7826]], "relaxed_in": "r²SCAN+rVV10", "starting_structure": "a calculated one from the Alexandria database"}, "ground_state": {"method": "r²SCAN+rVV10", "program": "our DFT code", "energy_above_hull_meV_per_atom": 17, "magnetic_order": "none"}, "notes_on_the_results": {"notes": ["The rest of the states lies in shells that aren't named, such as most elements' outer s, or in no orbital, as between the atoms. At the conduction-band bottom it is so large that the named shells are a poor description. Most metals' empty p shells aren't projected on, so their neighbours' counts and shares take in part of that weight."]}, "run_times": {"this_property": ["Our DFT code, r²SCAN+rVV10 single point with density of states (6 atoms, 6×6×6 k-mesh, 14×14×14 k-mesh for the density of states): 29 s on 16 vCPUs (Intel Xeon)."]}}